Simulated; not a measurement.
{"formula": "Ag3SF", "space_group": "R3", "property": "Seebeck coefficient against doping and temperature", "of": {"carriers": "electrons"}, "method": {"name": "Boltzmann equation at a constant relaxation time, on r²SCAN's bands with spin–orbit coupling", "program": "The DFT code and BoltzTraP2 26.3.1", "known_error": "In our tests on 18 doped crystals with gaps under 1 eV in r²SCAN, it missed 76 measured coefficients by 24 μV/K in the median, and nine in ten by under 100."}, "notes": ["BoltzTraP2 interpolated the bands from 301 k-points that symmetry leaves distinct, and misses further points near the edges by about 1 meV.", "Each mass is that of one parabolic band with as many electrons and the same conductivity or Seebeck coefficient. Those are of the electrons alone, and count the undoped crystal's own among them.", "The values without an axis are for grains of all orientations side by side.", "While one sign of carrier conducts, the coefficient depends on how the relaxation time changes with energy, and not on its length. The second set of values has scattering in proportion to the density of states, which in doped crystals missed measurements by more, nearly always falling short, and sometimes had the wrong sign.", "The highest power factor is sought among the dopings of 10¹⁷ to 10²¹ per cm³ that give the coefficient the carriers' own sign, and leave the Fermi level within 0.5 eV of the gap.", "Doping only moves the Fermi level in the static crystal's bands, which is crude at 10²¹ per cm³. Phonon drag and polarons are left out, and whether the crystal can be so doped or so heated isn't calculated.", "The remaining notes are on the crystal's structure and ground state.", "r²SCAN puts Cu's and Ag's filled d levels too high, so such a compound's gap is typically 0.6 to 1.1 eV too narrow, and can close."], "caution": "Some of these results are doubtful; see the notes after them.", "values": {"net_doping_per_cm3": [1e+18, 1e+19, 1e+20, 1e+21], "seebeck_coefficient_microvolt_per_K": {"300 K": [-342, -159, -47, null], "600 K": [-429, -243, -91, null], "900 K": [-277, -287, -129, null]}, "seebeck_coefficient_with_scattering_by_density_of_states_microvolt_per_K": {"300 K": [-289, -115, -22, null], "600 K": [-377, -189, -49, null], "900 K": [-348, -235, -76, null]}, "seebeck_coefficient_by_axis_microvolt_per_K": {"a": {"300 K": [-342, -160, -47, null], "600 K": [-430, -243, -91, null], "900 K": [-298, -289, -130, null]}, "c": {"300 K": [-342, -159, -47, null], "600 K": [-427, -243, -91, null], "900 K": [-233, -283, -129, null]}}, "conductivity_over_relaxation_time_1e18_per_ohm_m_s": {"300 K": [0.087, 0.85, 7.2, null], "600 K": [0.082, 0.79, 7.0, null], "900 K": [0.21, 0.77, 6.7, null]}, "conductivity_over_relaxation_time_by_axis_1e18_per_ohm_m_s": {"a": {"300 K": [0.089, 0.87, 7.3, null], "600 K": [0.084, 0.81, 7.1, null], "900 K": [0.21, 0.79, 6.9, null]}, "c": {"300 K": [0.083, 0.81, 6.8, null], "600 K": [0.079, 0.76, 6.6, null], "900 K": [0.21, 0.74, 6.4, null]}}, "undoped_seebeck_coefficient_microvolt_per_K": {"600 K": -327, "900 K": -224}, "undoped_seebeck_coefficient_with_scattering_by_density_of_states_microvolt_per_K": {"600 K": -551, "900 K": -366}, "undoped_seebeck_coefficient_by_axis_microvolt_per_K": {"a": {"600 K": -368, "900 K": -256}, "c": {"600 K": -248, "900 K": -164}}, "undoped_conductivity_over_relaxation_time_1e18_per_ohm_m_s": {"600 K": 0.012, "900 K": 0.18}, "undoped_conductivity_over_relaxation_time_by_axis_1e18_per_ohm_m_s": {"a": {"600 K": 0.012, "900 K": 0.18}, "c": {"600 K": 0.012, "900 K": 0.18}}, "undoped_carriers_of_each_sign_per_cm3": {"600 K": 1.2e+17, "900 K": 2e+18}, "fermi_level_above_the_conduction_band_bottom_eV": {"300 K": [-0.04, 0.04, 0.22, null], "600 K": [-0.13, 0.0, 0.21, null], "900 K": [-0.18, -0.06, 0.19, null]}, "conductivity_mass_in_electron_masses": {"300 K": [0.32, 0.33, 0.39, null], "600 K": [0.35, 0.36, 0.41, null], "900 K": [0.38, 0.38, 0.42, null]}, "seebeck_mass_in_electron_masses": {"300 K": [0.31, 0.31, 0.34, null], "600 K": [0.32, 0.32, 0.35, null], "900 K": [0.33, 0.33, 0.36, null]}, "highest_power_factor_over_relaxation_time_1e10_W_per_m_K2_s": {"300 K": 2.2, "600 K": 6.1, "900 K": 11}, "doping_at_that_power_factor_per_cm3": {"300 K": 1e+19, "600 K": 5e+19, "900 K": 1e+20}, "seebeck_coefficient_at_that_power_factor_microvolt_per_K": {"300 K": -134, "600 K": -133, "900 K": -129}, "gap_of_these_bands_eV": 0.67}, "structure": {"cell": {"a": 6.124, "c": 8.911}, "sites": [["Ag", "9b", 0.0073, 0.2827, 0], ["S", "3a", 0, 0, 0.2002], ["F", "3a", 0, 0, 0.6123]], "relaxed_in": "r²SCAN", "starting_structure": "a calculated one, made by putting other elements into a structure from the Materials Project or the Crystallography Open Database and relaxing it with the learned potential PET-OMat"}, "ground_state": {"method": "r²SCAN", "program": "dft", "energy_above_hull_meV_per_atom": 27, "magnetic_order": "none"}, "notes_on_the_results": {"notes": ["The undoped crystal's own electrons and holes change the coefficient by 10 μV/K or more up to 10¹⁹ per cm³ at 900 K, and the second set's often at heavier doping and lower temperature too. Those values hang on the gap, and on giving electrons and holes the same relaxation time. r²SCAN usually makes a gap too narrow. HSE06 gives these bands a gap of 1.43 eV.", "The bands have a gap of 0.67 eV, against a gap of 0.73 eV without spin–orbit coupling.", "Within 0.3 eV of their bottom, the conduction bands have minima at Γ (one valley).", "The undoped values hang on the gap, and the coefficient above all on the assumption that electrons and holes have the same relaxation time. At 300 K the gap is too wide for the sums to give them.", "A null Seebeck coefficient at one doping is where the Fermi level would lie over 0.5 eV beyond the gap, which wasn't calculated.", "The remaining notes are on the crystal's structure and ground state.", "The crystal's relaxation moved far from the starting structure.", "Another structure of this formula, one from Alexandria in space group P2_1/c, lies 20 meV per atom below the crystal."]}, "run_times": {"this_property": ["r²SCAN+SOC single point with band energies, 3 runs (5 atoms, 200 k-points): from 10 s (bands at 72 k-points) to 18 s (bands at 187 k-points) on 16 vCPUs, summing to 42 s.", "BoltzTraP2, band interpolation and Boltzmann transport (5 atoms, 8 bands, 301 irreducible k-points): 11 s on 4 vCPUs (AMD EPYC).", "BoltzTraP2, band interpolation and search for valleys (5 atoms, 8 bands, 301 irreducible k-points): 6 s on 4 vCPUs (AMD EPYC).", "Together these used 12 vCPU-minutes."]}}